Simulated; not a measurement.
{"series": "A film of polar (Pca2₁) Hf₀.₅Zr₀.₅O₂, at the polar bulk's lattice, between V(111) electrodes", "what_changes": "the film's orientation", "about": "These values are gathered from the members' own records, and the series may have further members that aren't given here. A pair of members is compared in the methods that have both. The methods disagree on it if two put it in opposite orders, each by more than any stated margin, and it's otherwise too close to tell if one is within that margin. Signs are counted likewise. A percentage is null where the mean size is within the margin. Agreement between methods doesn't show that they're right.", "quantities": [{"quantity": "the electron barrier at the top electrode, with the polarisation pointing towards it, with HSE06's band edges, in eV", "methods_and_checks": ["Each is a shorted, periodic stack at 0 K, relaxed in r²SCAN+rVV10 in VASP from one domain, with interfaces that the learned potential PET-MAD proposed. The other methods are single points on that structure. The electrodes are strained onto the film, by amounts and in cells that can differ between members. An alloy is one ordered arrangement. A stack with an electrode of pure Fe, Co or Ni has collinear spin, and any other has no spin, even if it's magnetic. A barrier is the distance from the Fermi level to the film's band edge, extrapolated to its outermost cations along the straight line of the electrostatic potential at its middle's atoms, whose slope is the field. In a polar (001) fluorite that line is fitted with a tail from each face, which falls to 31% a plane, so its field is the one that the middle would have without the faces' distortions. The values with HSE06's edges are r²SCAN+rVV10's, moved by HSE06's shift of the edge in the film's bulk, so for one bulk their changes are r²SCAN+rVV10's own. These ideal interfaces miss our marks against measured ones, which are rough, oxidised and full of defects. Our 52 barriers with HSE06's edges are a mean of 0.6 eV (28%) off, counting three that we couldn't calculate as wholly wrong, and their changes between electrodes 0.47 eV (94%), with 71% of signs right. In GaN the Fermi level always came out too near the valence band, by up to 1.2 eV. In our own tests, HSE06 in the whole stack differed from its edges alone by a mean of 0.15 eV, and by up to 0.7 (25%). An electrode twice as thick moved two stacks' barriers by up to 0.07 eV (3%), and Quantum ESPRESSO matched VASP's PBEsol barriers to a mean of 0.01 eV (under 1%). Faces of nearly the same energy can have very different barriers, and the search can miss a lower one. Between HfO₂, Hf₀.₅Zr₀.₅O₂ and ZrO₂ on one electrode, beyond the usual shift between those films, 30% of the barriers differed by over 0.25 eV (14% of their mean), and the worst by 2.5 eV, which can reverse the change on switching. So such a difference may come from the face that was found, and not from the film or electrode."], "members": [{"member": "(001), 8 cation planes thick", "note": "Its cell has 79 Å², with an electrode strained by up to 4%. The film is reconstructed at the face that the polarisation points towards, which can move a barrier by several tenths of an eV. It has doubts on a distorted electrode.", "HSE06's edges on r²SCAN+rVV10's line-up": 1.68}, {"member": "(111), 6 cation planes thick", "note": "Its cell has 45 Å², with an electrode strained by up to 2%. It has doubts on a distorted electrode and spin.", "HSE06's edges on r²SCAN+rVV10's line-up": 1.59}]}, {"quantity": "the electron barrier at the top electrode, with the polarisation pointing towards it, in eV", "methods_and_checks": ["Each is a shorted, periodic stack at 0 K, relaxed in r²SCAN+rVV10 in VASP from one domain, with interfaces that the learned potential PET-MAD proposed. The other methods are single points on that structure. The electrodes are strained onto the film, by amounts and in cells that can differ between members. An alloy is one ordered arrangement. A stack with an electrode of pure Fe, Co or Ni has collinear spin, and any other has no spin, even if it's magnetic. A barrier is the distance from the Fermi level to the film's band edge, extrapolated to its outermost cations along the straight line of the electrostatic potential at its middle's atoms, whose slope is the field. In a polar (001) fluorite that line is fitted with a tail from each face, which falls to 31% a plane, so its field is the one that the middle would have without the faces' distortions. These ideal interfaces miss our marks against measured ones, which are rough, oxidised and full of defects. Our 52 barriers with HSE06's edges are a mean of 0.6 eV (28%) off, counting three that we couldn't calculate as wholly wrong, and their changes between electrodes 0.47 eV (94%), with 71% of signs right. In GaN the Fermi level always came out too near the valence band, by up to 1.2 eV. In our own tests, HSE06 in the whole stack differed from its edges alone by a mean of 0.15 eV, and by up to 0.7 (25%). An electrode twice as thick moved two stacks' barriers by up to 0.07 eV (3%), and Quantum ESPRESSO matched VASP's PBEsol barriers to a mean of 0.01 eV (under 1%). Faces of nearly the same energy can have very different barriers, and the search can miss a lower one. Between HfO₂, Hf₀.₅Zr₀.₅O₂ and ZrO₂ on one electrode, beyond the usual shift between those films, 30% of the barriers differed by over 0.25 eV (14% of their mean), and the worst by 2.5 eV, which can reverse the change on switching. So such a difference may come from the face that was found, and not from the film or electrode."], "members": [{"member": "(001), 8 cation planes thick", "note": "Its cell has 79 Å², with an electrode strained by up to 4%. The film is reconstructed at the face that the polarisation points towards, which can move a barrier by several tenths of an eV. It has doubts on a distorted electrode.", "r²SCAN+rVV10": 1.26, "PBEsol": 1.07, "LDA": 1.02, "RPBE": 1.13}, {"member": "(111), 6 cation planes thick", "note": "Its cell has 45 Å², with an electrode strained by up to 2%. It has doubts on a distorted electrode and spin.", "r²SCAN+rVV10": 1.16, "PBEsol": 0.98, "LDA": 0.93, "RPBE": 1.03}], "agreement": {"margin": 0.05, "all methods": {"on_each_member's_sign": {"agree": 2, "disagree": 0}, "on_each_pair's_order": {"agree": 1, "disagree": 0}}, "PBEsol against r²SCAN+rVV10": {"on_each_member's_sign": {"agree": 2, "disagree": 0}, "on_each_pair's_order": {"agree": 1, "disagree": 0}, "mean_difference": -0.185, "mean_absolute_difference_as_percent_of_the_mean_size": 15.3, "mean_absolute_difference_in_changes_between_members_as_percent_of_their_mean_size": 10.0}, "LDA against r²SCAN+rVV10": {"on_each_member's_sign": {"agree": 2, "disagree": 0}, "on_each_pair's_order": {"agree": 1, "disagree": 0}, "mean_difference": -0.235, "mean_absolute_difference_as_percent_of_the_mean_size": 19.4, "mean_absolute_difference_in_changes_between_members_as_percent_of_their_mean_size": 10.0}, "RPBE against r²SCAN+rVV10": {"on_each_member's_sign": {"agree": 2, "disagree": 0}, "on_each_pair's_order": {"agree": 1, "disagree": 0}, "mean_difference": -0.13, "mean_absolute_difference_as_percent_of_the_mean_size": 10.7, "mean_absolute_difference_in_changes_between_members_as_percent_of_their_mean_size": 0.0}}}, {"quantity": "the electron barrier at the top electrode, with the polarisation pointing away from it, with HSE06's band edges, in eV", "methods_and_checks": ["Each is a shorted, periodic stack at 0 K, relaxed in r²SCAN+rVV10 in VASP from one domain, with interfaces that the learned potential PET-MAD proposed. The other methods are single points on that structure. The electrodes are strained onto the film, by amounts and in cells that can differ between members. An alloy is one ordered arrangement. A stack with an electrode of pure Fe, Co or Ni has collinear spin, and any other has no spin, even if it's magnetic. A barrier is the distance from the Fermi level to the film's band edge, extrapolated to its outermost cations along the straight line of the electrostatic potential at its middle's atoms, whose slope is the field. In a polar (001) fluorite that line is fitted with a tail from each face, which falls to 31% a plane, so its field is the one that the middle would have without the faces' distortions. The values with HSE06's edges are r²SCAN+rVV10's, moved by HSE06's shift of the edge in the film's bulk, so for one bulk their changes are r²SCAN+rVV10's own. These ideal interfaces miss our marks against measured ones, which are rough, oxidised and full of defects. Our 52 barriers with HSE06's edges are a mean of 0.6 eV (28%) off, counting three that we couldn't calculate as wholly wrong, and their changes between electrodes 0.47 eV (94%), with 71% of signs right. In GaN the Fermi level always came out too near the valence band, by up to 1.2 eV. In our own tests, HSE06 in the whole stack differed from its edges alone by a mean of 0.15 eV, and by up to 0.7 (25%). An electrode twice as thick moved two stacks' barriers by up to 0.07 eV (3%), and Quantum ESPRESSO matched VASP's PBEsol barriers to a mean of 0.01 eV (under 1%). Faces of nearly the same energy can have very different barriers, and the search can miss a lower one. Between HfO₂, Hf₀.₅Zr₀.₅O₂ and ZrO₂ on one electrode, beyond the usual shift between those films, 30% of the barriers differed by over 0.25 eV (14% of their mean), and the worst by 2.5 eV, which can reverse the change on switching. So such a difference may come from the face that was found, and not from the film or electrode."], "members": [{"member": "(001), 8 cation planes thick", "note": "Its cell has 79 Å², with an electrode strained by up to 4%. The film is reconstructed at the face that the polarisation points towards, which can move a barrier by several tenths of an eV. It has doubts on a distorted electrode.", "HSE06's edges on r²SCAN+rVV10's line-up": 1.48}, {"member": "(111), 6 cation planes thick", "note": "Its cell has 45 Å², with an electrode strained by up to 2%. It has doubts on a distorted electrode and spin.", "HSE06's edges on r²SCAN+rVV10's line-up": 1.39}]}, {"quantity": "the electron barrier at the top electrode, with the polarisation pointing away from it, in eV", "methods_and_checks": ["Each is a shorted, periodic stack at 0 K, relaxed in r²SCAN+rVV10 in VASP from one domain, with interfaces that the learned potential PET-MAD proposed. The other methods are single points on that structure. The electrodes are strained onto the film, by amounts and in cells that can differ between members. An alloy is one ordered arrangement. A stack with an electrode of pure Fe, Co or Ni has collinear spin, and any other has no spin, even if it's magnetic. A barrier is the distance from the Fermi level to the film's band edge, extrapolated to its outermost cations along the straight line of the electrostatic potential at its middle's atoms, whose slope is the field. In a polar (001) fluorite that line is fitted with a tail from each face, which falls to 31% a plane, so its field is the one that the middle would have without the faces' distortions. These ideal interfaces miss our marks against measured ones, which are rough, oxidised and full of defects. Our 52 barriers with HSE06's edges are a mean of 0.6 eV (28%) off, counting three that we couldn't calculate as wholly wrong, and their changes between electrodes 0.47 eV (94%), with 71% of signs right. In GaN the Fermi level always came out too near the valence band, by up to 1.2 eV. In our own tests, HSE06 in the whole stack differed from its edges alone by a mean of 0.15 eV, and by up to 0.7 (25%). An electrode twice as thick moved two stacks' barriers by up to 0.07 eV (3%), and Quantum ESPRESSO matched VASP's PBEsol barriers to a mean of 0.01 eV (under 1%). Faces of nearly the same energy can have very different barriers, and the search can miss a lower one. Between HfO₂, Hf₀.₅Zr₀.₅O₂ and ZrO₂ on one electrode, beyond the usual shift between those films, 30% of the barriers differed by over 0.25 eV (14% of their mean), and the worst by 2.5 eV, which can reverse the change on switching. So such a difference may come from the face that was found, and not from the film or electrode."], "members": [{"member": "(001), 8 cation planes thick", "note": "Its cell has 79 Å², with an electrode strained by up to 4%. The film is reconstructed at the face that the polarisation points towards, which can move a barrier by several tenths of an eV. It has doubts on a distorted electrode.", "r²SCAN+rVV10": 1.05, "PBEsol": 0.87, "LDA": 0.83, "RPBE": 0.92}, {"member": "(111), 6 cation planes thick", "note": "Its cell has 45 Å², with an electrode strained by up to 2%. It has doubts on a distorted electrode and spin.", "r²SCAN+rVV10": 0.97, "PBEsol": 0.81, "LDA": 0.77, "RPBE": 0.85}], "agreement": {"margin": 0.05, "all methods": {"on_each_member's_sign": {"agree": 2, "disagree": 0}, "on_each_pair's_order": {"agree": 1, "disagree": 0}}, "PBEsol against r²SCAN+rVV10": {"on_each_member's_sign": {"agree": 2, "disagree": 0}, "on_each_pair's_order": {"agree": 1, "disagree": 0}, "mean_difference": -0.17, "mean_absolute_difference_as_percent_of_the_mean_size": 16.8, "mean_absolute_difference_in_changes_between_members_as_percent_of_their_mean_size": 25.0}, "LDA against r²SCAN+rVV10": {"on_each_member's_sign": {"agree": 2, "disagree": 0}, "on_each_pair's_order": {"agree": 1, "disagree": 0}, "mean_difference": -0.21, "mean_absolute_difference_as_percent_of_the_mean_size": 20.8, "mean_absolute_difference_in_changes_between_members_as_percent_of_their_mean_size": 25.0}, "RPBE against r²SCAN+rVV10": {"on_each_member's_sign": {"agree": 2, "disagree": 0}, "on_each_pair's_order": {"agree": 1, "disagree": 0}, "mean_difference": -0.125, "mean_absolute_difference_as_percent_of_the_mean_size": 12.4, "mean_absolute_difference_in_changes_between_members_as_percent_of_their_mean_size": 12.5}}}, {"quantity": "the upward polarisation in the film's middle, as a share of the bulk's at the same strain, after relaxing from the upward state", "methods_and_checks": ["Each is a shorted, periodic stack at 0 K, relaxed in r²SCAN+rVV10 in VASP from one domain, with interfaces that the learned potential PET-MAD proposed. The other methods are single points on that structure. The electrodes are strained onto the film, by amounts and in cells that can differ between members. An alloy is one ordered arrangement. A stack with an electrode of pure Fe, Co or Ni has collinear spin, and any other has no spin, even if it's magnetic. The barriers' changes on switching also miss our mark. Eight are a mean of 0.7 eV (130%) from measured ones, which is worse than guessing no change. SrRuO₃'s screening length on BaTiO₃ is 2.1 and 3.4 times two measured ones. An electrode twice as thick moved two stacks' changes by 0.05 eV (14 and 10%). Faces of nearly the same energy can have very different barriers, and the search can miss a lower one. Between HfO₂, Hf₀.₅Zr₀.₅O₂ and ZrO₂ on one electrode, beyond the usual shift between those films, 30% of the barriers differed by over 0.25 eV (14% of their mean), and the worst by 2.5 eV, which can reverse the change on switching. So such a difference may come from the face that was found, and not from the film or electrode."], "members": [{"member": "(001), 8 cation planes thick", "note": "Its cell has 79 Å², with an electrode strained by up to 4%. The film is reconstructed at the face that the polarisation points towards, which can move a barrier by several tenths of an eV. It has doubts on a distorted electrode.", "r²SCAN+rVV10": 1.04}, {"member": "(111), 6 cation planes thick", "note": "Its cell has 45 Å², with an electrode strained by up to 2%. It has doubts on a distorted electrode and spin.", "r²SCAN+rVV10": 1.05}]}, {"quantity": "the top electrode's electron barrier with the polarisation pointing away from it, less that with it pointing towards it, in eV", "methods_and_checks": ["Each is a shorted, periodic stack at 0 K, relaxed in r²SCAN+rVV10 in VASP from one domain, with interfaces that the learned potential PET-MAD proposed. The other methods are single points on that structure. The electrodes are strained onto the film, by amounts and in cells that can differ between members. An alloy is one ordered arrangement. A stack with an electrode of pure Fe, Co or Ni has collinear spin, and any other has no spin, even if it's magnetic. A barrier is the distance from the Fermi level to the film's band edge, extrapolated to its outermost cations along the straight line of the electrostatic potential at its middle's atoms, whose slope is the field. In a polar (001) fluorite that line is fitted with a tail from each face, which falls to 31% a plane, so its field is the one that the middle would have without the faces' distortions. A cubic electrode on a perovskite starts from one registry in both polarities, and otherwise each polarity has its own lowest interfaces. A change in their bonding can outweigh the imperfect screening, and reverse the sign. The barriers' changes on switching also miss our mark. Eight are a mean of 0.7 eV (130%) from measured ones, which is worse than guessing no change. SrRuO₃'s screening length on BaTiO₃ is 2.1 and 3.4 times two measured ones. An electrode twice as thick moved two stacks' changes by 0.05 eV (14 and 10%). Faces of nearly the same energy can have very different barriers, and the search can miss a lower one. Between HfO₂, Hf₀.₅Zr₀.₅O₂ and ZrO₂ on one electrode, beyond the usual shift between those films, 30% of the barriers differed by over 0.25 eV (14% of their mean), and the worst by 2.5 eV, which can reverse the change on switching. So such a difference may come from the face that was found, and not from the film or electrode."], "members": [{"member": "(001), 8 cation planes thick", "note": "Its cell has 79 Å², with an electrode strained by up to 4%. The film is reconstructed at the face that the polarisation points towards, which can move a barrier by several tenths of an eV. It has doubts on a distorted electrode.", "r²SCAN+rVV10": -0.21, "PBEsol": -0.2, "LDA": -0.2, "RPBE": -0.21}, {"member": "(111), 6 cation planes thick", "note": "Its cell has 45 Å², with an electrode strained by up to 2%. It has doubts on a distorted electrode and spin.", "r²SCAN+rVV10": -0.19, "PBEsol": -0.17, "LDA": -0.16, "RPBE": -0.18}], "agreement": {"margin": 0.05, "all methods": {"on_each_member's_sign": {"agree": 2, "disagree": 0}, "on_each_pair's_order": {"agree": 0, "disagree": 0, "too_close_to_tell": 1}}, "PBEsol against r²SCAN+rVV10": {"on_each_member's_sign": {"agree": 2, "disagree": 0}, "on_each_pair's_order": {"agree": 0, "disagree": 0, "too_close_to_tell": 1}, "mean_difference": 0.015, "mean_absolute_difference_as_percent_of_the_mean_size": 7.5, "mean_absolute_difference_in_changes_between_members_as_percent_of_their_mean_size": null}, "LDA against r²SCAN+rVV10": {"on_each_member's_sign": {"agree": 2, "disagree": 0}, "on_each_pair's_order": {"agree": 0, "disagree": 0, "too_close_to_tell": 1}, "mean_difference": 0.02, "mean_absolute_difference_as_percent_of_the_mean_size": 10.0, "mean_absolute_difference_in_changes_between_members_as_percent_of_their_mean_size": null}, "RPBE against r²SCAN+rVV10": {"on_each_member's_sign": {"agree": 2, "disagree": 0}, "on_each_pair's_order": {"agree": 0, "disagree": 0, "too_close_to_tell": 1}, "mean_difference": 0.005, "mean_absolute_difference_as_percent_of_the_mean_size": 2.5, "mean_absolute_difference_in_changes_between_members_as_percent_of_their_mean_size": null}}}, {"quantity": "the top electrode's effective screening length, in Å", "methods_and_checks": ["Each is a shorted, periodic stack at 0 K, relaxed in r²SCAN+rVV10 in VASP from one domain, with interfaces that the learned potential PET-MAD proposed. The other methods are single points on that structure. The electrodes are strained onto the film, by amounts and in cells that can differ between members. An alloy is one ordered arrangement. A stack with an electrode of pure Fe, Co or Ni has collinear spin, and any other has no spin, even if it's magnetic. A barrier is the distance from the Fermi level to the film's band edge, extrapolated to its outermost cations along the straight line of the electrostatic potential at its middle's atoms, whose slope is the field. In a polar (001) fluorite that line is fitted with a tail from each face, which falls to 31% a plane, so its field is the one that the middle would have without the faces' distortions. The effective screening length is ε₀ times the barrier's change on switching, over the displacement field's. A cubic electrode on a perovskite starts from one registry in both polarities, and otherwise each polarity has its own lowest interfaces. A change in their bonding can outweigh the imperfect screening, and reverse the sign. The barriers' changes on switching also miss our mark. Eight are a mean of 0.7 eV (130%) from measured ones, which is worse than guessing no change. SrRuO₃'s screening length on BaTiO₃ is 2.1 and 3.4 times two measured ones. An electrode twice as thick moved two stacks' changes by 0.05 eV (14 and 10%). Faces of nearly the same energy can have very different barriers, and the search can miss a lower one. Between HfO₂, Hf₀.₅Zr₀.₅O₂ and ZrO₂ on one electrode, beyond the usual shift between those films, 30% of the barriers differed by over 0.25 eV (14% of their mean), and the worst by 2.5 eV, which can reverse the change on switching. So such a difference may come from the face that was found, and not from the film or electrode."], "members": [{"member": "(001), 8 cation planes thick", "note": "Its cell has 79 Å², with an electrode strained by up to 4%. The film is reconstructed at the face that the polarisation points towards, which can move a barrier by several tenths of an eV. It has doubts on a distorted electrode.", "r²SCAN+rVV10": -0.016}, {"member": "(111), 6 cation planes thick", "note": "Its cell has 45 Å², with an electrode strained by up to 2%. It has doubts on a distorted electrode and spin.", "r²SCAN+rVV10": -0.025}]}, {"quantity": "the field along the polarisation, in MV/cm", "methods_and_checks": ["Each is a shorted, periodic stack at 0 K, relaxed in r²SCAN+rVV10 in VASP from one domain, with interfaces that the learned potential PET-MAD proposed. The other methods are single points on that structure. The electrodes are strained onto the film, by amounts and in cells that can differ between members. An alloy is one ordered arrangement. A stack with an electrode of pure Fe, Co or Ni has collinear spin, and any other has no spin, even if it's magnetic. A barrier is the distance from the Fermi level to the film's band edge, extrapolated to its outermost cations along the straight line of the electrostatic potential at its middle's atoms, whose slope is the field. In a polar (001) fluorite that line is fitted with a tail from each face, which falls to 31% a plane, so its field is the one that the middle would have without the faces' distortions. A cubic electrode on a perovskite starts from one registry in both polarities, and otherwise each polarity has its own lowest interfaces. A change in their bonding can outweigh the imperfect screening, and reverse the sign. The barriers' changes on switching also miss our mark. Eight are a mean of 0.7 eV (130%) from measured ones, which is worse than guessing no change. SrRuO₃'s screening length on BaTiO₃ is 2.1 and 3.4 times two measured ones. An electrode twice as thick moved two stacks' changes by 0.05 eV (14 and 10%). Faces of nearly the same energy can have very different barriers, and the search can miss a lower one. Between HfO₂, Hf₀.₅Zr₀.₅O₂ and ZrO₂ on one electrode, beyond the usual shift between those films, 30% of the barriers differed by over 0.25 eV (14% of their mean), and the worst by 2.5 eV, which can reverse the change on switching. So such a difference may come from the face that was found, and not from the film or electrode."], "members": [{"member": "(001), 8 cation planes thick", "note": "Its cell has 79 Å², with an electrode strained by up to 4%. The film is reconstructed at the face that the polarisation points towards, which can move a barrier by several tenths of an eV. It has doubts on a distorted electrode.", "r²SCAN+rVV10": 1.17, "PBEsol": 1.16, "LDA": 1.12, "RPBE": 1.18}, {"member": "(111), 6 cation planes thick", "note": "Its cell has 45 Å², with an electrode strained by up to 2%. It has doubts on a distorted electrode and spin.", "r²SCAN+rVV10": 1.3, "PBEsol": 1.13, "LDA": 1.1, "RPBE": 1.19}], "agreement": {"margin": 0.3, "all methods": {"on_each_member's_sign": {"agree": 2, "disagree": 0}, "on_each_pair's_order": {"agree": 0, "disagree": 0, "too_close_to_tell": 1}}, "PBEsol against r²SCAN+rVV10": {"on_each_member's_sign": {"agree": 2, "disagree": 0}, "on_each_pair's_order": {"agree": 0, "disagree": 0, "too_close_to_tell": 1}, "mean_difference": -0.09, "mean_absolute_difference_as_percent_of_the_mean_size": 7.3, "mean_absolute_difference_in_changes_between_members_as_percent_of_their_mean_size": null}, "LDA against r²SCAN+rVV10": {"on_each_member's_sign": {"agree": 2, "disagree": 0}, "on_each_pair's_order": {"agree": 0, "disagree": 0, "too_close_to_tell": 1}, "mean_difference": -0.125, "mean_absolute_difference_as_percent_of_the_mean_size": 10.1, "mean_absolute_difference_in_changes_between_members_as_percent_of_their_mean_size": null}, "RPBE against r²SCAN+rVV10": {"on_each_member's_sign": {"agree": 2, "disagree": 0}, "on_each_pair's_order": {"agree": 0, "disagree": 0, "too_close_to_tell": 1}, "mean_difference": -0.05, "mean_absolute_difference_as_percent_of_the_mean_size": 4.9, "mean_absolute_difference_in_changes_between_members_as_percent_of_their_mean_size": null}}}]}